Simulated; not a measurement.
{"formula": "Nb2V3Ru", "space_group": "R-3m", "property": "optical response and colour of a metal", "method": {"name": "r²SCAN", "program": "dft", "known_error": "In our tests on 21 metals, its reflectance near 633 nm missed the measured one by 4 percentage points in the median, but by 19 to 28 in copper, TiN and AuAl₂, and in an earlier test by 38 in VN."}, "notes": ["The spectrum is that of independent particles, without local fields or spin–orbit coupling. The free electrons' damping isn't calculated, but taken as 0.1 eV. The transitions between bands are smeared by 0.1 eV, and their lifetimes, which would smooth peaks and dips, are left out.", "A reflectance is a flat surface's at normal incidence, and the colour is that of its mirror reflection in daylight. They and ε are means over polarisations. The film is free-standing and has that mean ε, and the sunlight is AM1.5G. The sphere is far smaller than the wavelength, and a value for a range is a mean over photon energy.", "The lowest plasmon is taken as the first energy at which ε₁ rises through zero with an ε₂ under 2, or under 5 if that zero is sharp. The strongest peak of energy loss can lie far higher. Over 8 eV ε₁ often grazes zero, so the plasmon can be many eV wide, and another zero could have counted. Its energy hasn't been tested against measurement."], "structure": {"cell": {"a": 5.077, "c": 12.23}, "sites": [["Nb", "6c", 0, 0, 0.3742], ["V", "9d", 0.5, 0, 0.5], ["Ru", "3a", 0, 0, 0]], "relaxed_in": "r²SCAN", "starting_structure": "a guess, made by putting other elements into another crystal's structure, and relaxing or resizing it with learned potentials"}, "values": {"unscreened_plasma_energy_of_free_electrons_eV": 3.86, "least_unscreened_plasma_energy_over_polarisations_eV": 3.64, "polarisation_of_plasmon_and_onset": "along c", "lowest_plasmon_eV": 10.08, "interband_onset_eV": null, "reflectance_percent": {"450 nm": 59, "550 nm": 63, "633 nm": 64, "650 nm": 63}, "permittivity_at_633_nm": {"ε1": 4.0, "ε2": 42}, "interband_ε2": {"0.5 eV": 55, "0.75 eV": 46, "1 eV": 41, "1.25 eV": 37, "1.5 eV": 42, "2 eV": 40, "3 eV": 22, "5 eV": 13}, "colour_CIELAB": {"L*": 83, "a*": -2, "b*": 3, "C*": 3}, "sunlight_absorbed_by_an_opaque_piece_percent": 38, "daylight_through_a_10_nm_film_percent": 11, "width_of_hyperbolic_range_eV": 0.0, "absorption_of_a_small_sphere_in_water_um2_per_um3": {"400 to 700 nm": 8.9, "700 to 1350 nm": 2.9}, "mean_interband_ε2_from_800_to_2500_nm": 43}, "ground_state": {"method": "r²SCAN", "program": "dft", "energy_above_hull_meV_per_atom": 0, "magnetic_order": "none"}, "notes_on_the_results": {"notes": ["The free electrons' plasma energy is 3.86 eV (3.6 across c and 4.3 along c). The plasmon is given for light polarised along c, where the crystal conducts best. That polarisation's ε₁ first rises through zero at 0.58 eV, but with an ε₂ of 67 that is too damped to count as a plasmon. The lowest zero that is sharp, or has little loss, is the plasmon at 10.08 eV.", "Up to 8 eV, the mean ε₂ of the transitions between bands has local peaks of 43 at 1.7 eV and 27 at 4.4 eV. For light polarised along c, the ε₂ of the transitions between bands is already over 1 at 0.3 eV, the lowest energy that is looked at, so no onset is given. A clear window, in which it stays under 1 just above the plasmon, is looked for only where the plasmon lies under 5 eV.", "At 633 nm, depending on the polarisation, it reflects 63% across c and 65% along c, a contrast of 2 points.", "Between 0.5 and 5 eV, a small sphere of it in water absorbs with its most prominent peak at 3.80 eV, where its cross-section for each volume is 20 μm² per μm³ and ε is −0.57 + 19i for the polarisation that absorbs most. By 5 eV that cross-section has risen further, to 28. The sphere's plasmon needs ε₁ near −3.5 and a small ε₂.", "From 3.78 eV to 4.06 eV, ε₁ is negative for one polarisation and positive for another, and that is the widest of several such stretches. But to count as hyperbolic it has to be larger in size than ε₂ in both, and no such range is 0.05 eV wide. Within that stretch it comes nearest at 3.84 eV, where ε is 0.45 + 20i across c and −0.48 + 19i along c."]}, "run_times": {"this_property": ["r²SCAN single point with independent-particle optics (6 atoms, 9×9×9 k-mesh, 101 bands, k·p interpolation between the k-points): 80 s on 4 vCPUs (AMD EPYC)."]}}